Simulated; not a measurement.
{"formula": "SnS2O6F2", "space_group": "P2_1/c", "property": "surface energy and band edges", "of": {"face": "(0 1 0)", "termination": "2 O, with S at 0.75 Å, OF at 1.41 Å and OF at 1.95 Å beneath it as cut"}, "method": {"name": "r²SCAN+rVV10 on a slab, with HSE06 for the band edges that are marked so", "program": "dft", "known_error": "In our tests on ten faces, ionisation energies were on average 0.4 eV off in HSE06 and 0.8 in r²SCAN, and up to 1.1 and 1.7 too low (MgO), and seven faces' affinities 0.3 and 0.4 eV off on average, and up to 0.9 and 1.2; the surface energy is untested."}, "notes": ["The band edges are the crystal's own, and leave out the face's states in the gap.", "Layers, chains or molecules can stay where the learned potential left them, with forces under the limit, so the outer atoms' moves are unsure.", "The cut isn't flat, but goes round some atoms.", "The slab is bare and stoichiometric. A learned potential (PET-OMat) chose its cut and starting positions, from which r²SCAN+rVV10 relaxed it, with its middle held. A reconstruction may have been missed.", "The values leave out spin–orbit coupling.", "The remaining notes are on the crystal's structure and ground state.", "The gap in r²SCAN+rVV10 is typically 20 to 30% too narrow, by our tests."], "caution": "Some of these results are doubtful; see the notes after them.", "values": {"surface_energy_J_per_m2": 0.35, "ionisation_energy_eV": 8.42, "electron_affinity_eV": 3.65, "ionisation_energy_hse06_eV": 8.94, "electron_affinity_hse06_eV": 3.32, "gap_at_face_eV": 4.04, "filled_surface_states_above_valence_top_eV": 0.4, "empty_surface_states_below_conduction_bottom_eV": 0.32, "tensile_surface_stress_averaged_over_directions_N_per_m": 0.2, "outer_atoms_move_out_from_slab_middle_A": {"O": {"least": -0.62, "greatest": -0.13}}}, "structure": {"cell": {"a": 5.161, "b": 9.409, "c": 13.729, "beta": 111.14}, "sites": [["Sn", "4e", 0.011, 0.1982, 0.1669], ["S", "4e", 0.1571, 0.1855, 0.9302], ["S", "4e", 0.4556, 0.0066, 0.6885], ["O", "4e", -0.026, 0.0654, 0.9005], ["O", "4e", 0.1113, 0.2052, 0.3512], ["O", "4e", 0.2022, 0.2435, 0.033], ["O", "4e", 0.2454, 0.0886, 0.7116], ["O", "4e", 0.3236, 0.584, 0.8259], ["O", "4e", 0.461, 0.1168, 0.2421], ["F", "4e", 0.2925, 0.5617, 0.0795], ["F", "4e", 0.4531, 0.1251, 0.9425]], "relaxed_in": "r²SCAN+rVV10", "starting_structure": "a measured one from the Crystallography Open Database", "slab": {"atoms": 132, "thickness_A": 28.2, "surface_cell": {"a": 5.16, "b": 12.81, "gamma": 90.9}}}, "ground_state": {"method": "r²SCAN+rVV10", "program": "dft", "energy_above_hull_meV_per_atom": 47, "magnetic_order": "none"}, "notes_on_the_results": {"notes": ["Relaxing moves O atoms by up to 2.8 Å, so the values are of a face that has rearranged, and may no longer end as it was cut.", "The cut breaks 3.0 Sn–O (2.31 Å) bonds per nm², besides 6.1 Sn–O (2.66 to 2.70 Å) contacts, for the two new faces together.", "Another cut of this face, which the learned potential puts about as low or lower, wasn't calculated to the end or failed a check.", "The remaining notes are on the crystal's structure and ground state.", "Its volume ends 5% smaller than in the measured structure from which it began. The calculation leaves out thermal and zero-point expansion."]}, "run_times": {"this_property": ["The learned potential PET-OMat, first guess at the structure, which DFT may not use (44 atoms): 20 s on 4 vCPUs (AMD EPYC).", "The learned potential PET-OMat, screening and relaxations of candidate slabs, 4 runs: from 4.8 min (at most 128 atoms, 1 face) to 26 min (at most 200 atoms, 10 faces) on 16 vCPUs (AMD EPYC), summing to 47 min.", "r²SCAN+rVV10 relaxation in a fixed cell, 9 runs (cell with vacuum): from 33 s (44 atoms, 8 k-points, 9 steps) to 3.2 min (88 atoms, 8 k-points, 18 steps) on 16 vCPUs, summing to 15 min.", "r²SCAN+rVV10 single point, 13 runs: from 9 s (44 atoms, 6 k-points, cell with vacuum) to 3.7 min (220 atoms, 6 k-points, cell with vacuum) on 16 vCPUs, summing to 10 min.", "r²SCAN+rVV10 single point, 3 runs (44 atoms): from 26 s (24 k-points) to 74 s (12 k-points, cell with vacuum) on 4 vCPUs (Intel Xeon), summing to 2.8 min.", "r²SCAN+rVV10 single point with band energies, 5 runs: from 10 s (44 atoms, 16 k-points, bands at 1 k-point) to 3.5 min (220 atoms, 6 k-points, bands at 12 k-points, cell with vacuum) on 16 vCPUs, summing to 8.4 min.", "r²SCAN+rVV10 single point with band energies (44 atoms, 8 k-points, bands at 1 k-point): 13 s on 4 vCPUs (AMD EPYC).", "HSE06 single point with band energies (44 atoms, 8 k-points, bands at 3 k-points): 52 s on 16 vCPUs (AMD EPYC).", "HSE06 single point, 4 runs (cell with vacuum): from 48 s (44 atoms, 6 k-points) to 4.4 min (132 atoms, 2 k-points) on 16 vCPUs, summing to 7.0 min.", "Together these used 24 vCPU-hours.", "These runs were for 5 cuts of its faces together."]}}